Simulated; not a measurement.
{"formula": "Er2Ni3Si5", "space_group": "Ibam", "property": "plasma frequency and Fermi velocity", "method": {"name": "r²SCAN", "program": "Our DFT code and BoltzTraP2 26.3.1", "known_error": "In our tests on 28 metals, its plasma frequencies missed the measured ones by 13% in the median and were mostly too high, most of all in the magnets Fe and FeSn, at 1.7 and 2.6 times the measured."}, "notes": ["BoltzTraP2 interpolated the bands from 2178 irreducible k-points. The sums over the Fermi surface are at 300 K, without spin–orbit coupling. The plasma frequency is Drude's, unscreened. All electrons are taken to have one mean free path λ, which isn't calculated. Correlations that make electrons heavier are left out.", "The remaining notes are on the crystal's structure and ground state.", "Er is calculated as trivalent, with its 4f electrons held in the core, so their moment and levels are left out. Its PAW file is pslibrary's, regenerated with an added f projector that was set by agreement with VASP."], "structure": {"cell": {"a": 9.515, "b": 10.967, "c": 5.595}, "sites": [["Er", "8j", 0.2363, 0.3687, 0], ["Ni", "4a", 0, 0, 0.25], ["Ni", "8j", 0.114, 0.6339, 0], ["Si", "4b", 0.5, 0, 0.25], ["Si", "8g", 0, 0.2349, 0.25], ["Si", "8j", 0.1518, 0.1075, 0]], "relaxed_in": "r²SCAN", "starting_structure": "a calculated one from the Materials Project"}, "values": {"plasma_frequency_eV": 3.34, "rms_fermi_velocity_1e5_m_per_s": 5.14, "resistivity_times_mean_free_path_1e-16_ohm_m2": 24.3, "lowest_plasma_frequency_eV": 2.68, "highest_plasma_frequency_eV": 3.71, "resistivity_times_mean_free_path_along_best_axis_1e-16_ohm_m2": 19.8, "resistivity_times_mean_free_path_along_worst_axis_1e-16_ohm_m2": 35.7}, "ground_state": {"method": "r²SCAN", "program": "our DFT code", "energy_above_hull_meV_per_atom": 0, "magnetic_order_without_4f_moments": "none"}, "notes_on_the_results": {"notes": ["The plasma frequency is 3.71 eV along c, 3.55 along b and 2.68 along a, with a root mean square of 3.34. On their own k-mesh, these sums have 0.24 states per eV and atom at the Fermi level.", "The resistivity times λ is 19.8 × 10⁻¹⁶ Ω m² along c, 22.4 along b and 35.7 along a, with a harmonic mean of 24.3."]}, "run_times": {"this_property": ["Our DFT code, r²SCAN single point with band energies, 11 runs (20 atoms, 144 k-points): from 16 s (bands at 54 k-points) to 91 s (bands at 726 k-points) on 16 vCPUs (AMD EPYC), summing to 8.8 min.", "BoltzTraP2, band interpolation and Boltzmann transport, 5 runs (20 atoms, 5 bands): from 3 s (54 irreducible k-points) to 19 s (2,178 irreducible k-points) on 4 vCPUs (AMD EPYC), summing to 37 s.", "Together these used 2.4 vCPU-hours."]}}